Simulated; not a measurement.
{"formula": "MnCrO3", "space_group": "P-1", "property": "magnetocrystalline anisotropy and orbital moments", "method": {"name": "r²SCAN with spin–orbit coupling, in the projected form, by second variation, without the spins' canting", "program": "dft", "known_error": "Our tests hardly cover such a crystal, and so don't give its error. r²SCAN has no unique form for spins that can tilt. On 60 random magnets with small cells, in the DFT code but with older PAW data and coarser k-meshes, the spin–orbit part in its multicollinear form, which we trust less, differed from the projected form's by a median of 21%, and had the other sign for 6."}, "notes": ["These values belong to the calculated collinear order, which may well not be the real one, and another order would have others.", "In the calculated order, spins are opposed in all of the Cr–Mn pairs at 2.74 Å and in all of the Cr–Cr pairs at 2.85 Å. The real crystal's pattern can be another.", "An element's sites are numbered as they come in the structure.", "The remaining notes are on the crystal's structure and ground state.", "In our tests on oxides, the gap in r²SCAN with a U missed measured ones by 0.5 eV on average, and was about as often too wide as too narrow.", "r²SCAN+U can choose the wrong magnetic order, or give one to a crystal that really has none.", "With a U, an order of the d orbitals can distort a crystal far more than it really does."], "caution": "Some of these results are doubtful; see the notes after them.", "values": {"anisotropy_constant_MJ_per_m3": 1.74, "anisotropy_energy_meV_per_magnetic_atom": 0.27, "easy_axis": "[−0.82 1 −0.48]", "hard_axis": "[1 0.67 −0.98]", "direction_is_clear_of_the_known_error": null, "orbital_moments_μB": {"spins along [−0.82 1 −0.48]": {"Mn": -0.019, "Cr": -0.022}, "spins along [0.37 0.48 1]": {"Mn": -0.002, "Cr": -0.023}}}, "structure": {"cell": {"a": 4.888, "b": 5.025, "c": 5.281, "alpha": 63.41, "beta": 89.2, "gamma": 62.83}, "sites": [["Mn", "2i", 0.1437, 0.2141, 0.4435], ["Cr", "2i", 0.3473, 0.8063, 0.037], ["O", "2i", 0.0512, 0.0017, 0.2532], ["O", "2i", 0.2695, 0.282, 0.7515], ["O", "2i", 0.4193, 0.3362, 0.2302]], "relaxed_in": "r²SCAN+U (U = 1.7 eV on Mn and 1 eV on Cr)", "starting_structure": "a calculated one from the Open Quantum Materials Database"}, "ground_state": {"method": "r²SCAN+U", "program": "dft", "energy_above_hull_meV_per_atom": 41, "magnetic_order": "antiferromagnetic", "kind_of_order_is_decided_in_this_method": false}, "notes_on_the_results": {"notes": ["These values may be far off, even in sign, since it is an insulator whose Mn has 4 of one spin's d orbitals, and none of the other's, over 80% full.", "Spin–orbit coupling is added to the collinear state by second variation. In r²SCAN the spin moments within atomic spheres are Mn ±3.23, Cr ±2.33, O3 ±0.03, O2 ±0.05 μB. This calculation leaves out the U, so its moments and gap differ from the ground state's. The magnetic atoms are taken to be those of Mn and Cr. Without spin–orbit coupling, and on a rough k-mesh, the gap is about 1.1 eV.", "The easiest direction comes out as [−0.82 1 −0.48]. Spins along [0.37 0.48 1] cost 0.272 meV per magnetic atom more, and along [1 0.67 −0.98], the hardest, 0.296. The barrier between the first two is K = 1.74 MJ/m³, to within about 0.01 from the k-points and their smearing. In our tests on insulators semilocal functionals have missed by as much as this K, so which direction is easiest is in some doubt.", "In meV per magnetic atom, the energy along [0.37 0.48 1] less that along [−0.82 1 −0.48] is made of +0.280 from spin–orbit coupling in second variation and −0.008 from the dipolar fields between the atoms (without a sample's shape). Half the change in each element's spin–orbit energy is Mn +0.295, Cr −0.003, O −0.010. That splits what two elements cause together equally between them, and would add up to the first part if second order were exact.", "Orbital moments are means over a site's atoms, projected on orthogonalised (Löwdin) atomic orbitals, in second variation, and positive where parallel to the atom's spin.", "The dipolar part is summed over the spin density of the run without spin–orbit coupling. It leaves out each atom's field on itself, taking an atom to be all the points that lie nearest to it. With touching spheres as the atoms, it would be +0.001 meV per magnetic atom, in place of −0.008.", "In its projected form, r²SCAN sees the spin density only along the direction that is being tested, so a tilt of the spins away from that direction has no exchange field. Symmetry lets the spins cant when they lie along some of these directions. The projected form leaves out the energy of that canting, which can exceed the whole anisotropy, and reverse its sign. Second variation in the multicollinear form, which includes canting but can also give an ion a false anisotropy, above all one of spin ½, would make the whole energy along [0.37 0.48 1] less that along [−0.82 1 −0.48] +0.284 meV per magnetic atom, in place of +0.272.", "The finest k-mesh has 480 points, with a smearing of 0.05 eV. The directions are compared by their free energies at that smearing. The PAW data and the cutoff, of 594 eV, are the defaults of the DFT code.", "The anisotropy is for 0 K, and includes the dipolar energy. We haven't tested the orbital moments against measurements. The anisotropy belongs to the distorted crystal, and can be quite different in space group R-3, with which the relaxation began.", "The remaining notes are on the crystal's structure and ground state.", "The crystal's relaxation began in space group R-3 with 10 atoms in the primitive cell, and didn't keep that symmetry.", "The magnetic order is undecided, since the states that were compared may fill their orbitals differently.", "Against the structure on which the magnetic orders were first compared, the lowest one's relaxation strains the crystal by up to 6.0% and shifts atoms by up to 0.13 Å."]}, "run_times": {"this_property": ["r²SCAN single point (20 atoms, 60 k-points, spin-polarised): 42 s on 8 vCPUs (Intel Xeon).", "NumPy and SciPy, dipolar sum over the spin density: 9 s on 8 vCPUs (Intel Xeon).", "r²SCAN single point with force-theorem magnetic anisotropy, continued from the converged state, 2 runs (20 atoms, 60 k-points, 480-point k-mesh for the non-self-consistent bands, spin-polarised): 12 to 14 min each on 8 vCPUs (Intel Xeon).", "Together these used 3.6 vCPU-hours."]}}